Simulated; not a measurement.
{"formula": "CuGaSe2", "space_group": "P3m1", "property": "lattice thermal conductivity", "of": {"temperature_K": 300}, "method": {"name": "the phonons' Boltzmann equation with three-phonon, four-phonon and isotope scattering but none by electrons, and wave-like tunnelling between branches, on forces from r²SCAN", "program": "The DFT code, phono3py 4.13 and FourPhonon 1.3, with our own scripts for the force constants", "known_error": "In our test on six metals, against the lattice's part in published calculations that have the electrons' scattering, three came within 15% and three were about 2 to 4 times too high, and four carbides and nitrides that we checked for their high values were 4 to 9 times too high."}, "notes": ["The crystal is taken as perfectly ordered, and any mixing of its elements on one kind of site, as in a solid solution, would usually lower the conductivity, and greatly if their masses differ widely.", "The conductivity is a mean over directions, for the perfect lattice as it is at 0 K, whether or not that survives to this temperature.", "The force constants were fitted to the forces in 150 randomly displaced supercells, without the long-range forces of Born charges, which need a gap.", "In r²SCAN the crystal has no gap, or one of under 0.1 eV. Heat that electrons carry, which is most of a good metal's, is left out, and so is their scattering of phonons. In our test, InAs, InSb and black phosphorus, whose calculated gaps are under 0.1 eV, came within 13% of their measured conductivities. Cu, TiC and θ-TaN came within 15% of the lattice's part in published calculations that have that scattering, but W was 4 times as high. Al was about 2 to 3.5 times as high as published even without it. TiN, HfN, TaC and NbC, which were checked for their high values, were 4 to 9 times as high as published lattice parts.", "The strongest bonds set the cubic forces' share, which says little of a loosely held atom.", "The carriers' medians are weighted by the heat that each mode carries, and that of the free path needn't be the product of the other two. These medians follow whichever modes still carry the heat, so more scattering can raise them.", "Branches are counted from the lowest at each wavevector.", "The phonons' mesh has 3,971 wavevectors, and a listed mode's share of the heat is that of all its equivalent wavevectors together. The modes nearest Γ also stand for the longer waves that the mesh misses, so their shares, and those of the lowest frequencies, depend on the mesh. The four-phonon rates are sampled at random, so the lifetime and share of a mode that is scattered mostly that way can be far off.", "Tunnelling between branches is in the conductivity, and is left out of the shares of the heat and of the medians.", "The grains' walls are taken to scatter every phonon. The values by axis within one grain include tunnelling.", "An element's sites are numbered in the order in which the structure lists them.", "The heat capacity and the diffusivity too are the vibrations' alone.", "The supercells' electrons are smeared by 0.2 eV, which weakens any anomaly that comes from the Fermi surface.", "Wavevectors q are in the reciprocal axes of the conventional cell.", "The remaining notes are on the crystal's structure and ground state.", "r²SCAN puts Cu's and Ag's filled d levels too high, so such a compound's gap is typically 0.6 to 1.1 eV too narrow, and can close."], "values": {"conductivity_W_per_m_K": 4.9, "conductivity_by_axis_W_per_m_K": {"a": 5.4, "b": 5.4, "c": 3.8}, "isotopically_pure_conductivity_W_per_m_K": 4.9, "conductivity_in_100_nm_grains_W_per_m_K": 2.8, "conductivity_by_axis_within_one_100_nm_grain_W_per_m_K": {"a": 3.2, "b": 3.2, "c": 1.9}, "frequency_below_which_heat_is_carried_in_100_nm_grains_cm-1": {"50%": 50, "90%": 104}, "percent_of_heat_by_the_lowest_three_branches_in_100_nm_grains": 68, "lattice_thermal_diffusivity_mm2_per_s": 2.7, "isochoric_heat_capacity_MJ_per_m3_K": 1.78, "heat_carriers": {"median_free_path_nm": 75, "median_speed_km_per_s": 2.0, "median_lifetime_ps": 34, "percent_of_heat_capacity_that_carries_half_the_heat": 0.8}, "frequency_below_which_heat_is_carried_cm-1": {"50%": 35, "90%": 89}, "percent_of_heat_by_frequency_cm-1": {"0 to 20": 20, "20 to 40": 37, "40 to 60": 23, "60 to 80": 8, "80 to 100": 6, "100 to 120": 3, "over 120": 3}, "percent_of_heat_by_branch": {"1": 31, "2": 30, "3": 19, "4": 7, "5": 10, "6": 1, "7 to 12": 1}, "modes_that_carry_the_most_heat": [{"branch": 3, "at": "q = (1/19, 0, 0)", "equivalent_wavevectors": 6, "frequency_cm-1": 21, "speed_km_per_s": 4.1, "lifetime_ps": 110, "percent_of_heat": 5.0}, {"branch": 1, "at": "q = (1/19, 0, 0)", "equivalent_wavevectors": 6, "frequency_cm-1": 10, "speed_km_per_s": 2.0, "lifetime_ps": 340, "percent_of_heat": 3.8}, {"branch": 2, "at": "q = (1/19, 0, 0)", "equivalent_wavevectors": 6, "frequency_cm-1": 10, "speed_km_per_s": 2.0, "lifetime_ps": 250, "percent_of_heat": 2.7}, {"branch": 1, "at": "q = (1/19, 0, 1/11)", "equivalent_wavevectors": 6, "frequency_cm-1": 14, "speed_km_per_s": 2.0, "lifetime_ps": 240, "percent_of_heat": 2.2}, {"branch": 3, "at": "q = (0, 1/19, 1/11)", "equivalent_wavevectors": 6, "frequency_cm-1": 29, "speed_km_per_s": 4.2, "lifetime_ps": 43, "percent_of_heat": 1.7}, {"branch": 2, "at": "q = (1/19, 0, 1/11)", "equivalent_wavevectors": 6, "frequency_cm-1": 17, "speed_km_per_s": 2.5, "lifetime_ps": 120, "percent_of_heat": 1.7}, {"branch": 2, "at": "q = (0, 0, 1/11)", "equivalent_wavevectors": 2, "frequency_cm-1": 9, "speed_km_per_s": 1.9, "lifetime_ps": 500, "percent_of_heat": 1.7}, {"branch": 1, "at": "q = (0, 0, 1/11)", "equivalent_wavevectors": 2, "frequency_cm-1": 9, "speed_km_per_s": 1.9, "lifetime_ps": 500, "percent_of_heat": 1.7}], "heat_capacity_weighted_anharmonic_linewidth_percent_of_frequency": 3.5, "cubic_forces_at_classical_thermal_displacements_percent_of_harmonic": 23, "four_phonon_percent_of_heat_carrying_phonons_scattering": 15, "tunnelling_percent_of_conductivity": 1}, "structure": {"cell": {"a": 3.965, "c": 6.497}, "sites": [["Cu", "1a", 0, 0, 0], ["Ga", "1b", "1/3", "2/3", 0.4552], ["Se", "1a", 0, 0, 0.621], ["Se", "1b", "1/3", "2/3", 0.0953]], "relaxed_in": "r²SCAN", "starting_structure": "a calculated one from the Alexandria database"}, "ground_state": {"method": "r²SCAN", "program": "dft", "energy_above_hull_meV_per_atom": 92, "magnetic_order": "none"}, "notes_on_the_results": {"notes": ["The conductivity would be 19% higher without four-phonon scattering, and 2% lower in the relaxation-time approximation.", "Our own correction for the longest sound waves, which phono3py's mesh samples poorly, gives 11% of the conductivity.", "By the fitted force constants, the lowest optical mode at Γ is 48 cm⁻¹, moving the atoms mostly perpendicular to c, with 49% of its kinetic energy on Se (26% on Se2 and 23% on Se1), 26% on Ga and 25% on Cu; and the lowest mode of the waves that double the cell, at A, is 37 cm⁻¹, moving the atoms mostly perpendicular to c, with 52% of its kinetic energy on Se (45% on Se2) and 39% on Cu. Under 40 cm⁻¹ the fit can be off by tens of cm⁻¹, and can hide a weak instability. A mode can be low because its atoms are heavy, so these shares needn't show which atom is held most loosely.", "A separate calculation of its harmonic spectrum, by frozen waves, found no imaginary mode at its own wavevectors.", "The remaining notes are on the crystal's structure and ground state.", "The crystal lies 92 meV per atom above another structure of this formula, a measured one (COD 1563485) in space group I-42d."]}, "run_times": {"this_property": ["Drawing of randomly displaced supercells: 1 s on 4 vCPUs (Intel Xeon).", "r²SCAN single point, 144 runs: from 10 s (20 atoms, 48 k-points) to 63 s (32 atoms, 80 k-points) on 16 vCPUs, summing to 52 min.", "r²SCAN single point, 10 runs (16 atoms): from 35 s to 38 s (both of those: 48 k-points) on 4 vCPUs (AMD EPYC), summing to 6.0 min.", "phono3py and FourPhonon, phonon Boltzmann transport with three-phonon scattering and randomly sampled four-phonon processes, after a fit of force constants to given forces (4 atoms, 3,971 three-phonon q-points): 5.8 min on 16 vCPUs (AMD EPYC).", "Together these used 16 vCPU-hours."]}}